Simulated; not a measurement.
{"material": "amorphous Si₆₄Al₃₆ oxide", "nominal_atomic_percent": {"Al": 12.77, "O": 64.54, "Si": 22.7}, "how_its_cells_were_made": "The learned potential PET-MAD-S 1.6 cooled 6 melts of about 100 atoms (starting temperature 4000 to 4400 K) at 88 to 96 K/ps, with its pressure corrected to DFT's, to 45% of their starting temperature, and then to 300 K in a few ps. VASP, in r²SCAN+rVV10 without spin, then relaxed each glass's atoms and volume at 0 K. Springs kept the hot anions from pairing. So fast a quench leaves more disorder than a real glass has, and the composition may really crystallise or unmix.", "cells": 6, "density": {"method": "The volume that VASP's r²SCAN+rVV10 gave after the learned potential's quench.", "known_error": "It was 4% from the measured density (root mean square) in 45 oxide glasses and dense films.", "g_per_cm3": 2.39}, "thermal_conductivity": {"method": "Calculated by the harmonic theory of Allen and Feldman, in r²SCAN+rVV10 without spin, by our plane-wave PAW DFT code. That relaxed each cell's atoms again at its volume, to 0.003 eV/Å, and found its force constants by perturbation theory, at 500 eV and Γ. They were interpolated to 4×4×4 wavevectors, with the long-ranged forces of the Born charges. A mode's diffusivity sums its couplings to the others by the heat flux, and we gave that sum's delta function a Gaussian's standard deviation of 1.4 to 1.6 meV, which is four spacings of the lower half of the modes. The modes have Bose–Einstein statistics, and the structure is frozen at every temperature. Anharmonicity, the long free paths of sound waves, any electrons' heat and a film's interfaces are left out.", "known_error": "It usually reads low, and it failed its check on films. For about 55 bulk oxide glasses at room temperature, it gave a median 0.8 of the measured value, and 0.65 to 1.1 for eight in ten. About a quarter of those were measured as diffusivities, which we multiplied by our own heat capacities. For 19 oxide and nitride films the median was 0.8 too, but that range was 0.5 to 1.6, and it predicted the changes between one laboratory's films no better than assuming none. In–Zn and In–Ga–Zn oxides read 0.45 to 0.75, and no oxide of Hf or Zr could be checked. Other temperatures are nearly unchecked, and the cold values can be much lower still, as Si₃N₄'s was at 100 K.", "numerical_tests": "In tests on three to fourteen oxide cells each, other k-points, a higher cutoff or HSE06 moved the value at 300 K by under 2%. Twice the atoms moved Al₂O₃'s by 2%, and SiO₂'s by −1 ± 8%. VASP's force constants, with our own sum, agreed within 3% in two cells.", "at_300_k_w_per_m_k": 0.92, "its_standard_error_over_the_cells": 0.009, "by_cell_at_300_k_w_per_m_k": {"1": 0.909, "2": 0.934, "3": 0.913, "4": 0.913, "5": 0.895, "6": 0.958}, "thermal_diffusivity_at_300_k_mm2_per_s": 0.509, "by_temperature_w_per_m_k": {"100 K": 0.438, "150 K": 0.622, "200 K": 0.753, "250 K": 0.848, "300 K": 0.92, "400 K": 1.02, "500 K": 1.08, "600 K": 1.12}}, "minimum_thermal_conductivity": {"method": "Cahill and Pohl's formula, for comparison, with the speeds of sound from Voigt's averages of VASP's r²SCAN+rVV10 elastic constants. For those a learned potential proposed how the ions follow a strain.", "known_error": "For about 75 oxides and nitrides, the value at 300 K was a median 1.0 times the measured one, and 0.7 to 1.6 for eight in ten. Such cells' Young's moduli average about a fifth under the measured ones, so the speeds are probably a tenth low.", "longitudinal_and_transverse_speeds_km_per_s": [6.25, 3.67], "at_300_k_w_per_m_k": 1.1, "at_high_temperature_w_per_m_k": 1.3}, "thermodynamics": {"method": "Our harmonic sums over the same r²SCAN+rVV10 modes of our DFT code, at constant volume.", "known_error": "They weren't checked against measurements. They leave out anharmonicity, expansion, the glass transition and the configurational entropy.", "heat_capacity_j_per_g_k": {"100 K": 0.263, "150 K": 0.42, "200 K": 0.553, "250 K": 0.663, "300 K": 0.755, "400 K": 0.893, "500 K": 0.985, "600 K": 1.05}, "vibrational_entropy_at_300_k_j_per_k_and_mole_of_atoms": 14.2, "zero_point_energy_mev_per_atom": 100.0}, "vibrations": {"method": "Our sums over the same harmonic r²SCAN+rVV10 modes and Allen–Feldman diffusivities of our DFT code, with the cells pooled. A participation ratio is 1 where all atoms share a mode's energy equally.", "known_error": "They weren't checked against measurements. In four cells of various glasses, VASP's wavenumbers agreed within about 5 cm⁻¹ (root mean square). So small a cell describes the lowest band poorly, and overstates a localised mode's participation ratio.", "columns": ["per cent of the modes", "their mean diffusivity in mm²/s", "per cent of the conductivity at 300 K", "their mean participation ratio at Γ", "per cent of the infrared intensity at Γ, by the Born charges of every cell"], "by_wavenumber_per_cm": {"0 to 100": [5.3, 0.92, 15.5, 0.47, 0.1], "100 to 200": [12.0, 0.732, 27.0, 0.5, 0.7], "200 to 300": [13.0, 0.58, 21.6, 0.47, 2.3], "300 to 400": [13.4, 0.449, 15.4, 0.47, 6.3], "400 to 500": [10.9, 0.333, 8.1, 0.44, 8.5], "500 to 600": [6.9, 0.305, 3.9, 0.37, 5.1], "600 to 700": [6.8, 0.336, 3.5, 0.32, 7.7], "700 to 800": [7.7, 0.268, 2.5, 0.3, 8.9], "800 to 900": [5.4, 0.162, 0.9, 0.2, 8.4], "900 to 1000": [2.7, 0.064, 0.1, 0.08, 7.7], "1000 to 1100": [7.6, 0.16, 0.6, 0.16, 26.2], "1100 to 1200": [6.6, 0.274, 0.7, 0.18, 15.3], "1200 to 1300": [1.6, 0.233, 0.1, 0.08, 2.6], "1300 to 1400": [0.1, 0.04, 0.0, 0.02, 0.1]}}, "dielectric_response": {"method": "Perturbation theory in r²SCAN+rVV10 by our DFT code, on a shifted 2×2×2 mesh, with the ions' part from the harmonic modes at Γ. One soft mode can dominate that part in a cell, so these are medians over every cell.", "known_error": "These weren't themselves checked against measurements. In 356 oxide cells both constants were a median 2% above those of a method in VASP, whose static constant erred by about 25% against measured oxides. That one was 1.6 to 1.8 times too high for five of nine films with much La or Zr, and only 0.4 to 0.6 of the four highest measured constants, those of Nb₂O₅, SrTa₂O₆, LaLuO₃ and a bismuth borate.", "electronic_dielectric_constant": 2.29, "static_dielectric_constant": 4.97, "mean_born_charges_e": {"Al": 2.67, "O": -1.64, "Si": 3.16}}, "run_times": ["r²SCAN+rVV10 relaxation, perturbation theory with a field and Allen–Feldman sums in our DFT code, 6 runs (96 to 104 atoms): 294 to 470 s each on 16 vCPUs (AMD EPYC)."]}